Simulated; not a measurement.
{"formula": "MgCdSe2", "space_group": "I-42d", "property": "relaxed structure and formation energy", "method": {"name": "r²SCAN+rVV10", "program": "dft", "known_error": "On compounds with a large volume per atom in our tests, it missed measured formation enthalpies by 0.06 eV per atom and volumes by 1.7% on average. Its competing phases and elements may have used one too. Put on one zero, their energies agreed within 0.13 meV per atom in nine of ten, but about one magnetic run in fifty ended in another state."}, "notes": ["A learned potential took the relaxation's first steps, and DFT finished it. No distortion of lower symmetry was looked for, except any that an order of spins or orbitals brings, so the crystal may be unstable against one.", "The hull is built from a list of measured and predicted phases of these elements, in the same method. Most of those were relaxed by a learned potential and then loosely by DFT, which in a few left the potential's cell as it was.", "The formation energy is relative to hcp Mg, hcp Cd and trigonal Se.", "The gap in r²SCAN+rVV10 is typically 20 to 30% too narrow, by our tests."], "structure": {"cell": {"a": 6.006, "c": 12.043}, "sites": [["Mg", "4a", 0, 0, 0], ["Cd", "4b", 0, 0, 0.5], ["Se", "8d", 0.2376, 0.25, 0.125]], "relaxed_in": "r²SCAN+rVV10", "before_relaxation": {"source": "a calculated one from the Alexandria database", "space_group": "I-42d", "cell": {"a": 6.1, "c": 12.214}, "sites": [["Mg", "4a", 0, 0, 0], ["Cd", "4b", 0, 0, 0.5], ["Se", "8d", 0.2373, 0.25, 0.125]]}}, "values": {"formation_energy_eV_per_atom": -1.087, "energy_above_hull_meV_per_atom": 13, "cohesive_energy_eV_per_atom": 3.22, "band_gap_eV": 2.11, "gap_is_direct": true, "least_direct_gap_eV": 2.11, "density_g_per_cm3": 4.5, "volume_Å3_per_atom": 27.16, "magnetic_order": "none", "dimensions_of_bonding": 3, "is_polar": false, "nearest_neighbours_Å": {"Mg–Se": 2.56, "Cd–Se": 2.65}, "neighbours": {"Mg": "4 Se at 2.56 Å [MgSe₄ tetrahedron]", "Cd": "4 Se at 2.65 Å [CdSe₄ tetrahedron]", "Se": "2 Mg at 2.56 Å and 2 Cd at 2.65 Å"}, "lowest_mixture_of_other_formulas": [{"formula": "CdSe", "space_group": "P6_3mc", "share_of_atoms": 0.5, "formation_energy_eV_per_atom": -0.726, "structure_is_from": "the Materials Project"}, {"formula": "MgSe", "space_group": "Fm-3m", "share_of_atoms": 0.5, "formation_energy_eV_per_atom": -1.473, "structure_is_from": "the Materials Project"}], "energy_above_that_mixture_meV_per_atom": 13}, "notes_on_the_results": {"notes": ["Through its 4 Se, Mg shares corners with 4 Mg (Mg–Se–Mg 112°) and 8 Cd. Through its 4 Se, Cd shares corners with 8 Mg and 4 Cd (Cd–Se–Cd 107°).", "Another structure of this formula, one built by analogy in space group P-4m2, lies 1 meV per atom above the crystal, which counts as a tie, and has nearly the same volume.", "No moments survive from a start with parallel spins.", "The band gap is direct, at Γ."]}, "run_times": {"relaxation_and_ground_state": ["The learned potential PET-MAD, first guess at the structure, which DFT may not use (8 atoms): 14 s on 4 vCPUs (AMD EPYC).", "r²SCAN+rVV10 single point, 2 runs (8 atoms): 23 s (75 k-points, spin-polarised) and 23 s (200 k-points) on 4 vCPUs (AMD EPYC).", "r²SCAN+rVV10 relaxation (8 atoms, 75 k-points, 4 steps): 20 s on 4 vCPUs (AMD EPYC).", "r²SCAN+rVV10 single point with band energies, 2 runs (8 atoms, 75 k-points): 13 s (bands at 49 k-points) and 14 s (bands at 3 k-points) on 4 vCPUs (AMD EPYC).", "Together these used 7.1 vCPU-minutes."]}}